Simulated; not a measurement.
{"subject": "Diffusion of one W adatom on Pd(111)", "series": ["Adatoms on Pd(111), in which the adatom changes", "W adatoms on metals' close-packed faces, in which the substrate's metal changes"], "substrate": "The cell has Pd₆₄ and one adatom, in 10.96 × 10.96 Å at 60°, and is 22.1 Å high. It was cut from the fcc crystal (a = 3.875 Å in PBEsol), with close-packed rows along x, and its lowest 32 atoms are held. The clean slab was relaxed in each semilocal method, also from one random shake, which found nothing lower by over 0.02 eV. No other reconstruction was tried, whatever the real face does.", "method": {"PBEsol": "Plane-wave PAW in the DFT code, with a cutoff of 420 eV (the middle of a smooth one), 3 × 3 k-points centred on Γ, Gaussian smearing of 0.15 eV extrapolated to zero, and a dipole correction. Spin is collinear, with a free moment. Each site and saddle is converged to 0.03 eV/Å on DFT's own forces, and each saddle's DFT curvature along its path is negative or nearly zero, unless a doubt says otherwise. Forces had an SCF tolerance of 1e-6 eV an atom, which is looser than the default. Each energy had the default, and the program's search for lower electronic states. In a magnetic slab that search keeps the order of the slab's moments.", "r²SCAN+rVV10": "Converged in the same way at its own lattice constant (+0.4%), with a cutoff of 450 eV. Its points began at PBEsol's, and it had no search of its own for other sites or paths.", "RPBE": "Converged in the same way at its own lattice constant (+2.7%), with a cutoff of 420 eV. Its points began at PBEsol's, and it had no search of its own for other sites or paths.", "search": "The learned potential PET-MAD-S v1.6.0 and then PET-OMAD-S v1.0.0, corrected to this case's 19 PBEsol points, proposed the structures. From 6 unlike places it found 3 sites and traced 2 paths between sites, and 6 exchanges with one surface atom, of which DFT followed the lowest if it came within about 0.6 eV of the hops. Every energy here is DFT's, but which sites a saddle joins, and the stability of each point in other directions, rest on that corrected potential. An exchange that DFT didn't follow can still end far below the adatom's lowest site.", "left_out": "The energies have no zero-point or thermal part, and no spin–orbit coupling. The cell is neutral, and the surface has no defects but those named."}, "known_errors": ["Against 87 measured barriers on flat faces, mostly of metals, r²SCAN+rVV10's median error is 26% (0.08 eV), more often too high than too low, which misses our mark of 20%. Between cases that share an adatom or a substrate and differ by over 0.1 eV, it has the right order in 169 of 186 pairs, with a mean error of 47% of the mean difference. The measurements have errors too, and those of different laboratories sometimes differ severalfold. On the 67 that all three have, the median errors are 25% in r²SCAN+rVV10, 26% in PBEsol and 19% in RPBE.", "Against 26 measured adsorption energies of metal atoms, nearly all on metals, r²SCAN+rVV10's median error is 26% (0.53 eV; always guessing the measured median gives 15%), and it binds too strongly in 21. That misses our mark of 10%.", "A harder search from other starts, begun on another potential, was made for 24 random cases of this sort. It changed none of 31 barriers by over 0.03 eV, and 2 more had a value in only one of the searches. Rearranged structures are only met by chance, and it met one over 0.1 eV below the usual search's lowest in 1 of those cases. In one its lowest site was 1.6 eV (20%) higher.", "In 15 random cases on flat metals, two more layers with a finer k-mesh and more vacuum changed barriers by a mean of 0.01 eV (2% of their mean size) and at most 0.03 eV, and adsorption energies by a mean of 0.04 eV (1% or less of their mean size) and at most 0.14 eV. In 1 case the larger cell gave no barrier. In one more the two cells' lowest sites were unlike structures, 2.8 eV apart.", "In 11 random cases on flat metals, a wider cell changed barriers by a mean of 0.01 eV (3% of their mean size) and at most 0.07 eV, and adsorption energies by a mean of 0.04 eV (1% of their mean size) and at most 0.11 eV. In one more the two cells' lowest sites were unlike structures, 1.1 eV apart."], "meanings": "An adsorption energy is from the clean slab and the free atom, and is negative where the atom binds. A barrier for hopping is the highest saddle on the lowest route that was found from the adatom's lowest site to a copy of it, less that site's energy. A structure counts as rearranged, and not as a site, if an atom of the slab has left its place, or if the adatom lies over 2 Å below where it would touch the slab from above (by covalent radii).", "doubts": ["Some of these results are doubtful; see the notes after them."], "energies_eV": {"barrier for hopping, in the easiest direction": {"PBEsol": 0.06, "r²SCAN+rVV10": 0.086, "RPBE": 0.102}, "adsorption energy": {"PBEsol": -6.299, "r²SCAN+rVV10": -5.214, "RPBE": -4.876}}, "agreement_between_methods": ["The barrier for hopping spans 0.042 eV among these 3 methods, or 51% of their mean size.", "The adsorption energy spans 1.423 eV among these 3 methods, or 26% of their mean size.", "They agree on the sign of each energy that more than one of them gives."], "rates_per_second": {"about": "At 25, 100, 250 and 400 °C, for crossing one copy of that saddle from the site that its barrier counts from, by transition-state theory with no tunnelling or recrossing. Every method takes PBEsol's prefactors, which treat the adatom alone, on a held slab, as a quantum harmonic oscillator. The prefactors haven't been checked against measurements, and an error of 0.1 eV in a barrier changes a rate 49-fold at 25 °C and 5.6-fold at 400 °C.", "hopping, in the easiest direction": {"prefactor": "2.4e12, 2.4e12, 2.4e12, 2.4e12 (from vibrations of 2.3, 4.7 and 5.1 THz at the site, and 4.6 and 5.1 THz across the saddle)", "note": "The barrier is under 3 kT from 25 °C in PBEsol, and from 100 °C in r²SCAN+rVV10, and from 250 °C in RPBE. The motion is then no longer by separate hops, and the rate is only a scale.", "PBEsol": "2.3e11, 3.7e11, 6.3e11, 8.5e11", "r²SCAN+rVV10": "8.5e10, 1.7e11, 3.6e11, 5.4e11", "RPBE": "4.5e10, 1.0e11, 2.5e11, 4.1e11", "fastest_over_slowest": "5.1, 3.7, 2.5, 2.1"}}, "routes_in_PBEsol": {"barrier for hopping, in the easiest direction": "Routes of this height span the whole plane. On the corrected potential one of them has 4 moves, of 0.8, 0.8, 0.8 and 0.8 Å, and advances by (2.7, 0.0) Å."}, "sites_and_saddles_in_PBEsol": {"lowest site": {"place": "a bridge", "nearest_neighbours_A": "2 Pd at 2.26, 1 Pd at 2.49, 1 Pd at 2.52", "height_over_the_clean_slab's_outermost_atom_A": 1.44, "most_displaced_atom_of_the_slab": "Pd, by 0.32 Å", "adatom's_Bader_charge_e": 0.9, "adatom's_Hirshfeld_moment_muB": 0.0, "change_in_the_work_function_eV": -0.63, "atoms_around_the_adatom_A": "W 0.00 0.00 0.00; Pd -0.80 -1.47 -1.52; Pd 0.87 1.43 -1.52; Pd -1.90 1.10 -1.18; Pd 1.94 -1.12 -1.17; Pd -0.65 0.38 -3.62; Pd -3.46 -1.23 -1.43; Pd -0.67 3.61 -1.43; Pd 0.72 -3.65 -1.42; Pd 3.52 1.20 -1.42"}, "saddle of the hop": {"energy_over_the_lowest_site_eV": 0.06, "place": "0.3 Å from an fcc hollow (above no atom of the second layer)", "nearest_neighbours_A": "2 Pd at 2.26, 1 Pd at 2.36", "height_over_the_clean_slab's_outermost_atom_A": 1.44, "most_displaced_atom_of_the_slab": "Pd, by 0.28 Å", "adatom's_Bader_charge_e": 0.88, "adatom's_Hirshfeld_moment_muB": 0.0, "change_in_the_work_function_eV": -0.63, "adatom's_rough_share_of_the_motion_along_the_path": 0.52, "atoms_around_the_adatom_A": "W 0.00 0.00 0.00; Pd 0.41 1.67 -1.47; Pd -1.24 -1.19 -1.47; Pd 1.73 -1.00 -1.25; Pd -2.29 1.32 -1.25; Pd 3.10 1.41 -1.41; Pd 0.33 -3.39 -1.41; Pd -1.04 0.60 -3.62; Pd 1.69 0.60 -3.65; Pd 0.32 -1.76 -3.65"}, "other site 1": {"energy_over_the_lowest_site_eV": 0.009, "place": "an fcc hollow (above no atom of the second layer)", "nearest_neighbours_A": "3 Pd at 2.28", "height_over_the_clean_slab's_outermost_atom_A": 1.46, "most_displaced_atom_of_the_slab": "Pd, by 0.23 Å", "adatom's_Bader_charge_e": 0.89, "adatom's_Hirshfeld_moment_muB": 0.0, "change_in_the_work_function_eV": -0.64, "atoms_around_the_adatom_A": "W 0.00 0.00 0.00; Pd -1.56 -0.90 -1.40; Pd 0.00 1.80 -1.40; Pd 1.56 -0.90 -1.39; Pd -2.73 1.58 -1.41; Pd 0.00 -3.16 -1.41; Pd 2.74 1.58 -1.41; Pd -1.36 0.79 -3.64; Pd 0.00 -1.57 -3.64; Pd 1.36 0.79 -3.64"}, "other site 2": {"energy_over_the_lowest_site_eV": 0.017, "place": "an hcp hollow (above an atom of the second layer)", "nearest_neighbours_A": "3 Pd at 2.28", "height_over_the_clean_slab's_outermost_atom_A": 1.44, "most_displaced_atom_of_the_slab": "Pd, by 0.22 Å", "adatom's_Bader_charge_e": 0.88, "adatom's_Hirshfeld_moment_muB": 0.0, "change_in_the_work_function_eV": -0.64, "atoms_around_the_adatom_A": "W 0.00 0.00 0.00; Pd 0.00 -1.80 -1.40; Pd 1.56 0.90 -1.40; Pd -1.56 0.90 -1.40; Pd 2.73 -1.58 -1.39; Pd -2.73 -1.58 -1.39; Pd 0.00 3.16 -1.39; Pd 0.00 0.00 -3.59"}}, "clean_surface": {"work_function_eV": {"PBEsol": 5.4, "r²SCAN+rVV10": 5.29, "RPBE": 5.04}, "top_layer's_d_band_centre_from_the_Fermi_level_eV": {"PBEsol": {"Pd": -1.79}}, "largest_Hirshfeld_moment_of_an_atom_muB": {"PBEsol": 0.0, "r²SCAN+rVV10": 0.5, "RPBE": 0.41}}, "free_atom": {"moment_muB": {"PBEsol": 6.0, "r²SCAN+rVV10": 6.0, "RPBE": 6.0}, "note": "Each is that method's lowest state, while the real atom has 4 unpaired electrons (by ASE's table)."}, "notes_on_the_results": {"doubts": ["For the lowest site, saddle of the hop, other site 1 and other site 2, the program warned in RPBE that it couldn't confirm the electronic state as the lowest.", "The clean slab is magnetic in r²SCAN+rVV10 (up to 0.50 μB on an atom) and RPBE (up to 0.41 μB on an atom), but not in PBEsol. That magnetism may be an error of the functional, which its values then carry."]}, "run_times": ["r²SCAN+rVV10 relaxation of a bulk metal in the DFT code (1 atoms): 9 s on 8 vCPUs (AMD EPYC).", "r²SCAN+rVV10 relaxation of a clean slab (64 atoms): 696 s on 16 vCPUs (AMD EPYC).", "PBEsol relaxation of a bulk metal in the DFT code (1 atoms): 7 s on 8 vCPUs (AMD EPYC).", "PBEsol relaxation of a clean slab, 2 runs (64 atoms): 76 to 222 s each on 16 vCPUs (AMD EPYC).", "search for sites and paths on the learned potential PET-MAD-S v1.6.0 (65 atoms): 354 s on 8 vCPUs (AMD EPYC).", "PBEsol single points that steer the search in the DFT code, 5 runs (65 atoms): 241 to 470 s each on 16 vCPUs (AMD EPYC, AMD EPYC 9755, Intel Xeon, Intel Xeon 6975P-C).", "search for sites and paths on the learned potential PET-OMAD-S v1.0.0, corrected to the DFT points so far, 4 runs (65 atoms): 65 to 264 s each on 8 vCPUs (AMD EPYC, Intel Xeon).", "PBEsol points that settle a minimum, and its search for lower states, in the DFT code, 3 runs (65 atoms): 301 to 671 s each on 16 vCPUs (Intel Xeon).", "PBEsol points that settle a saddle, and its search for lower states, in the DFT code, 2 runs (65 atoms): 457 to 942 s each on 16 vCPUs (AMD EPYC, Intel Xeon).", "PBEsol single point of a clean slab, with the search for lower states, in the DFT code (64 atoms): 229 s on 16 vCPUs (AMD EPYC).", "PBEsol states of a free atom in the DFT code (1 atoms): 13 s on 8 vCPUs (AMD EPYC).", "PBEsol single points for the adatom's vibrations in the DFT code, 2 runs (65 atoms): 143 to 322 s each on 16 vCPUs (AMD EPYC, AMD EPYC 9755).", "r²SCAN+rVV10 single point of a clean slab, with the search for lower states, in the DFT code (64 atoms): 250 s on 16 vCPUs (AMD EPYC).", "r²SCAN+rVV10 states of a free atom in the DFT code (1 atoms): 31 s on 8 vCPUs (AMD EPYC).", "r²SCAN+rVV10 points that settle a minimum, and its search for lower states, in the DFT code, 3 runs (65 atoms): 427 to 545 s each on 16 vCPUs (AMD EPYC, Intel Xeon).", "r²SCAN+rVV10 points that settle a saddle, and its search for lower states, in the DFT code, 2 runs (65 atoms): 680 to 2,074 s each on 16 vCPUs (Intel Xeon).", "RPBE relaxation of a bulk metal in the DFT code (1 atoms): 12 s on 8 vCPUs (AMD EPYC).", "RPBE relaxation of a clean slab, 2 runs (64 atoms): 30 to 203 s each on 16 vCPUs (AMD EPYC).", "RPBE single point of a clean slab, with the search for lower states, in the DFT code (64 atoms): 193 s on 16 vCPUs (AMD EPYC).", "RPBE states of a free atom in the DFT code (1 atoms): 13 s on 8 vCPUs (AMD EPYC).", "RPBE points that settle a minimum, and its search for lower states, in the DFT code, 3 runs (65 atoms): 828 to 1,135 s each on 16 vCPUs (AMD EPYC, Intel Xeon, Intel Xeon 6975P-C).", "RPBE points that settle a saddle, and its search for lower states, in the DFT code, 2 runs (65 atoms): 855 to 1,732 s each on 16 vCPUs (Intel Xeon)."]}